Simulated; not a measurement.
{"formula": "SrLaAgZn", "space_group": "P4mm", "property": "plasma frequency and Fermi velocity", "method": {"name": "r²SCAN", "program": "The DFT code and BoltzTraP2 26.3.1", "known_error": "In our tests on 28 metals, its plasma frequencies missed the measured ones by 13% in the median and were mostly too high, most of all in the magnets Fe and FeSn, at 1.7 and 2.6 times the measured."}, "notes": ["BoltzTraP2 interpolated the bands from 175 irreducible k-points. The sums over the Fermi surface are at 300 K, without spin–orbit coupling. The plasma frequency is Drude's, unscreened. All electrons are taken to have one mean free path λ, which isn't calculated. Correlations that make electrons heavier are left out."], "structure": {"cell": {"a": 3.843, "c": 7.688}, "sites": [["Sr", "1a", 0, 0, 0], ["La", "1a", 0, 0, 0.4911], ["Ag", "1b", 0.5, 0.5, 0.7233], ["Zn", "1b", 0.5, 0.5, 0.273]], "relaxed_in": "r²SCAN", "starting_structure": "a calculated one from the Alexandria database"}, "values": {"plasma_frequency_eV": 3.28, "rms_fermi_velocity_1e5_m_per_s": 3.99, "resistivity_times_mean_free_path_1e-16_ohm_m2": 19.4, "lowest_plasma_frequency_eV": 1.83, "highest_plasma_frequency_eV": 3.81, "resistivity_times_mean_free_path_along_best_axis_1e-16_ohm_m2": 14.4, "resistivity_times_mean_free_path_along_worst_axis_1e-16_ohm_m2": 61.3}, "ground_state": {"method": "r²SCAN", "program": "dft", "energy_above_hull_meV_per_atom": 51, "magnetic_order": "none"}, "notes_on_the_results": {"notes": ["The plasma frequency is 3.81 eV in the ab plane and 1.83 along c, with a root mean square of 3.28. On their own k-mesh, these sums have 0.74 states per eV and atom at the Fermi level.", "The resistivity times λ is 14.4 × 10⁻¹⁶ Ω m² in the ab plane and 61.3 along c, with a harmonic mean of 19.4."]}, "run_times": {"this_property": ["r²SCAN single point with band energies, 3 runs (4 atoms, 384 k-points): from 16 s (bands at 75 k-points) to 26 s (bands at 320 k-points) on 4 vCPUs (AMD EPYC), summing to 58 s.", "BoltzTraP2, band interpolation and Boltzmann transport, 2 runs (4 atoms, 4 bands): 4 s (75 irreducible k-points) and 4 s (175 irreducible k-points) on 4 vCPUs (AMD EPYC).", "Together these used 4.4 vCPU-minutes."]}}